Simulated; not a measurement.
{"formula": "NaCl", "space_group": "Fm-3m", "property": "the elastic constants, and the bulk, shear and Young's moduli", "method": {"name": "small strains, starting from the crystal as relaxed in PBEsol", "program": "our DFT code", "run_in": "PBEsol", "as_run": ["Our DFT code strained the relaxed crystal, in PBEsol."], "in_general": "The cell is strained slightly along each independent direction, its atoms are relaxed, and the elastic constants are read from the stresses, in the ground state's own method and magnetic order. The moduli are Hill's means for a dense polycrystal at 0 K. They say how a perfect crystal gives at first, and nothing of when it yields or breaks. Our DFT code, VASP or ABINIT gives the forces and stresses, and our own scripts fit the constants to them. Outside our DFT code they also relax the atoms, and they correct VASP's stress for its cutoff."}, "notes": ["Our DFT code strained the relaxed crystal, in PBEsol."], "structure": {"cell": {"a": 5.601}, "sites": [["Na", "4a", 0, 0, 0], ["Cl", "4b", 0.5, 0.5, 0.5]], "relaxed_in": "PBEsol", "starting_structure": "a measured one from the Crystallography Open Database"}, "values": {"bulk_modulus_in_GPa": 26, "shear_modulus_in_GPa": 15, "Young's_modulus_in_GPa": 38}, "notes_on_the_results": {"notes": ["Elastic constants in GPa (atoms relaxed under strains of about 1%): C₁₁ = 54.9, C₁₂ = 11.4, C₄₄ = 12.1.", "A polycrystal, by Hill's mean: bulk modulus 25.9 GPa, shear modulus 15.3 GPa, Young's modulus 38.4 GPa, Poisson's ratio 0.25."]}, "run_times": {"this_calculation": ["Our DFT code, PBEsol relaxation in a fixed cell for the elastic constants, 2 runs (2 atoms, 432 k-points, 1 step): 1 s each on 4 vCPUs (Intel Xeon)."]}}